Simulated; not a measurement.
{"formula": "KHgNbBr6", "space_group": "P-31c", "property": "orbital make-up of the electronic states", "method": {"name": "r²SCAN+rVV10, with Löwdin's projections of the states", "program": "our DFT code", "known_error": "In our tests on 61 crystals, our DFT code and VASP agreed within 0.05 eV on a centre and 1 point on a share nine times in ten, but another choice of orbitals often changes a share by 10 to 60% of itself, and typically moves a centre by 0.1 eV, or by 0.3 for an early metal's d and 0.7 for a metal's p."}, "notes": ["Our DFT code projects the states on free atoms' orbitals, made orthogonal by Löwdin's method, and our own script averages over energy, so counts and shares are approximate.", "A shell's centre is the mean energy of the middle 80% of its filled states, over all its element's atoms, and its marks are the means around their 10% and 90% points. Its count includes its share of the bonds, so a formally empty shell has one too.", "Energies are from the valence-band top, and states are counted down to −17 eV. A shell may have gaps between its marks, so its centre is a mean and needn't be a level. Weight in a distant band can pull a mark far out, and the centre too.", "The shares of the highest filled and the lowest empty state are means over any states that are degenerate with them. Those within 0.3 eV can differ, since a flatter band nearby can outweigh that state.", "These states are calculated without spin–orbit coupling, which would split Br 4p and Hg 5d."], "caution": "Some of these results are doubtful; see the notes after them.", "values": {"filled_shells": {"K 3p": {"electrons_per_atom": 6.0, "centre_eV": -13.73, "lower_mark_eV": -13.8, "upper_mark_eV": -13.7}, "Hg 5d": {"electrons_per_atom": 10.0, "centre_eV": -5.09, "lower_mark_eV": -5.3, "upper_mark_eV": -4.6}, "Nb 4d": {"electrons_per_atom": 3.6, "centre_eV": null, "lower_mark_eV": null, "upper_mark_eV": -2.4}, "Br 4p": {"electrons_per_atom": 5.3, "centre_eV": -3.16, "lower_mark_eV": -4.8, "upper_mark_eV": -1.9}}, "shares_within_0.3_eV_of_the_valence_band_top_percent": {"Br 4p": 35, "Nb 4d": 5, "the rest": 60}, "shares_within_0.3_eV_of_the_conduction_band_bottom_percent": {"Nb 4d": 68, "Br 4p": 27, "the rest": 5}, "shares_of_the_highest_filled_state_percent": {"Br 4p": 38, "the rest": 62}, "shares_of_the_lowest_empty_state_percent": {"Nb 4d": 71, "Br 4p": 24, "the rest": 6}}, "structure": {"cell": {"a": 7.919, "c": 11.787}, "sites": [["K", "2c", "1/3", "2/3", 0.25], ["Hg", "2b", 0, 0, 0], ["Nb", "2d", "2/3", "1/3", 0.25], ["Br", "12i", 0.0688, 0.4102, 0.6247]], "relaxed_in": "r²SCAN+rVV10", "starting_structure": "a calculated one from the Alexandria database"}, "ground_state": {"method": "r²SCAN+rVV10", "program": "our DFT code", "energy_above_hull_meV_per_atom": 114, "magnetic_order": "none"}, "notes_on_the_results": {"notes": ["Part of Nb 4d lies far down, among the s bands, which pull its lower mark down to −10.1 eV, and can pull its centre too, which comes out at −4.40 eV, so neither is given as a value.", "The highest energy at which K 3p holds most of the states is −13.67 eV, and the next band begins 8.20 eV above that.", "The rest of the states lies in shells that aren't named, such as most elements' outer s, or in no orbital, as between the atoms. At the valence-band top it is so large that the named shells are a poor description. Most metals' empty p shells aren't projected on, so their neighbours' counts and shares take in part of that weight.", "The remaining notes are on the crystal's structure and ground state.", "In r²SCAN+rVV10, a gap as narrow as this crystal's is often half the real one, or less."]}, "run_times": {"this_property": ["Our DFT code, r²SCAN+rVV10 single point with density of states (18 atoms, 75 k-points, 320-point k-mesh for the density of states): 34 s on 16 vCPUs (Intel Xeon)."]}}